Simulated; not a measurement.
{"material": "amorphous Ti₀.₆Tb₀.₄O₁.₈ on 4H-SiC", "family": "amorphous insulators on GaN and silicon carbide", "design": {"channel": "4H-SiC", "host": "Ti", "guest": "Tb", "share": 0.4, "nitrogen": 0}, "what": "band alignment of amorphous Ti₀.₆Tb₀.₄O₁.₈ on 4H-SiC(0001)", "method": "The line-up is the mean of 10 stacks in r²SCAN, and the insulator's edges are the median of 6 vibrating cells in dielectric-dependent PBE0. All were quenched with the learned potential PET-MAD. The channel's edges are HSE06's, with spin–orbit coupling. The code is our DFT code, but for the channel's lattice and spin–orbit shift and the permittivity, which are VASP's. The interfaces are abrupt, with no interlayer. A stack has a gap if r²SCAN gives it over 0.3 eV at its one k-point. The others are averaged in, and the barriers are unsound if they are the majority. The optical permittivity is from r²SCAN in VASP.", "check_against_measurements": {"summary": "Barriers for holes were compared with 18 photoemission values from three groups, mostly of simple oxides on GaN. A change of insulator within one group's values was 0.63 eV off, against 1.03 eV for predicting no change, but among the metal oxides alone it was hardly better than predicting no change. Barriers for electrons failed the same check (1.6 eV off, no better than no change), and oxynitrides, the interface's own dipole and the other properties are unchecked.", "properties": {"barrier for holes": {"bar": "missed, with an error in a change of 0.63 eV, where 0.5 was allowed and predicting no change gives 1.03", "least_change_taken_as_resolved": "0.65 eV"}}, "failed": {"barrier for electrons": "an error in a change of 1.63 eV, against a bar of 0.50 and 1.60 for predicting no change"}}, "caveats": ["The learned potential treated Tb as Y. DFT has Tb with its 4f shell in the core, so the edges leave out any 4f levels.", "The hybrid's gaps of these glasses can miss those of real films by about 2 eV either way. Silica's is 9.9 eV against a measured 8.9 (Afanas'ev and Stesmans, 2000), and MgO's barriers on GaN are 2.3 eV for holes and 0.1 for electrons, against a measured 1.2 and 2.8 (Supardan and colleagues, 2019)."], "caution": "Some of these results are doubtful; see the notes after them.", "percent_of_stacks_with_a_gap": 100.0, "channel_gap_ev": 3.137, "values": {"electron_barrier_ev": -0.163, "hole_barrier_ev": 2.172, "insulator_gap_ev": 5.146, "density_g_cm3": 5.376, "optical_permittivity": 4.337}, "standard_errors_of_sampling": {"electron_barrier_ev": 0.1, "hole_barrier_ev": 0.11, "insulator_gap_ev": 0.154, "density_g_cm3": 0.04, "optical_permittivity": 0.047}, "definitions": "The barrier for holes is the channel's valence edge less the insulator's, and that for electrons is the insulator's conduction edge less the channel's. By our own rule, the glass's valence edge passes over one filled level for every 20 anions, which in oxides usually puts it 0.2 to 0.7 eV under the highest, and with nitrogen can put it further. Its conduction edge passes over up to as many empty levels that are spread over fewer than ten atoms.", "notes_on_the_results": {"known_limit": "Against 12 measured cases on GaN and SiC, ten of this method's conduction edges were within about 0.8 eV, as often high as low. MgO's was about 3 eV too low, and that of an oxide of Al and Ti 1.5 eV too high. So a change in the barrier for electrons between insulators was no better than predicting none. Where our DFT code holds a lanthanide's 4f shell in the core, it uses pslibrary's PAW files with an added f projector. That projector was set by agreement with VASP, so a repeat in VASP isn't wholly independent. "}, "run_times": ["r²SCAN and HSE06 on the channel's crystal in our DFT code (8 atoms): 8 s on 16 vCPUs (Intel Xeon).", "melt, quench and vibrations of the glass with PET-MAD, 6 runs (98 atoms): 2,085 to 2,365 s each on 4 vCPUs (AMD EPYC).", "r²SCAN relaxation of the glass in our DFT code, 6 runs (98 atoms): 110 to 521 s each on 16 vCPUs (AMD EPYC, Intel Xeon).", "levels of the glass in our DFT code, once with HSE06 and twice with dielectric-dependent PBE0, 6 runs (98 atoms): 219 to 518 s each on 16 vCPUs (AMD EPYC, Intel Xeon).", "melt and quench of the insulator on the channel with PET-MAD, 10 runs (278 atoms): 1,041 to 1,723 s each on 16 vCPUs (AMD EPYC, Intel Xeon).", "r²SCAN relaxation of the stack in our DFT code, 10 runs (374 atoms): 182 to 368 s each on 16 vCPUs (AMD EPYC, Intel Xeon)."]}